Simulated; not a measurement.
{"formula": "UCu5Sn", "space_group": "P6_3/mmc", "property": "Mössbauer parameters", "of": {"nucleus": "119Sn"}, "method": {"name": "r²SCAN", "program": "dft", "known_error": "In our tests its isomer shifts missed 27 measured ones by 0.12 mm/s on average, and its splittings were typically a quarter off, and too large for tin(II)."}, "notes": ["The parameters are for atoms at rest. Velocities are for the γ ray of 23.87 keV. The splitting has the sign of eQVzz, for the excited level's tabulated quadrupole moment Q of −132 mb (Stone, IAEA, INDC(NDS)-0833, 2021).", "The hyperfine field rests on the calculated magnetic order, leaves out its orbital and dipolar parts, and isn't given as a value. At Sb in Pd₂MnSb it was 15% too large (Phys. Rev. C 13, OSTI 7362589).", "The isomer shift is against CaSnO₃ or SnO₂, from the density at the nucleus by a straight line that is fitted to the measured shifts of 27 sites. How well it ranks similar crystals hasn't been tested.", "Spin–orbit coupling is left out, which can move the gradients at and beside U and Sn. In our tests it moved some heavy elements' by next to nothing, and Bi's in Bi₂Se₃ by over half.", "The gradients are those of the magnetic state, whose order, uneven filling of the orbitals or slight distortion can give a site a gradient or an asymmetry that the structure's symmetry forbids.", "A range runs over a site's atoms, which the magnetic state makes differ.", "The remaining notes are on the crystal's structure and ground state.", "A partly filled 5f shell has several states in r²SCAN, and a calculation can end in one that is up to 0.1 eV per atom above the lowest, with another gap and another ranking of the magnetic orders. In our tests, r²SCAN's volumes for metals with moments on uranium ran from 4% too small to 7% too large.", "DFT can miss strong correlation in the 5f bands of uranium, so the real states at the Fermi level may be quite different.", "r²SCAN can give a metal moments that are too large, or that the real one lacks, and can choose the wrong order."], "caution": "The crystal's structure or ground state is in some doubt; see the notes after the results.", "structure": {"cell": {"a": 4.961, "c": 20.306}, "sites": [["U", "2a", 0, 0, 0], ["U", "2c", "1/3", "2/3", 0.25], ["Cu", "2b", 0, 0, 0.25], ["Cu", "2d", "1/3", "2/3", 0.75], ["Cu", "4f", "1/3", "2/3", 0.5453], ["Cu", "12k", 0.1663, 0.3326, 0.6479], ["Sn", "4f", "1/3", "2/3", 0.0845]], "relaxed_in": "r²SCAN", "starting_structure": "a calculated one from the Materials Project"}, "values": {"sites": {"Sn": {"isomer_shift_mm_per_s": 1.51, "quadrupole_splitting_mm_per_s": 0.8, "Vzz_1e21_V_per_m2": -9.68, "asymmetry": {"from": 0.02, "to": 0.06}, "Vzz_axis": "along c (towards a neighbouring Cu)", "contact_hyperfine_field_T": null}}}, "ground_state": {"method": "r²SCAN", "program": "dft", "energy_above_hull_meV_per_atom": 0, "magnetic_order": "antiferromagnetic"}, "notes_on_the_results": {"notes": ["At Sn the calculation gives a contact hyperfine field of size 0.1 to 2.1 T.", "By Löwdin's projections, Sn's valence shell holds 1.37 s and 3.31 p electrons, of which the p orbital along the axis of Vzz holds 1.12 electrons, and the two across it 1.09 each on average. These counts move charge from anions to cations, so they compare only between sites with like neighbours, and to about 0.03 electron. In our tests an imbalance of under 0.2 electron followed the gradient poorly. In a few test crystals an s electron was worth about +3.6 mm/s of shift, and a p electron −0.4.", "The remaining notes are on the crystal's structure and ground state.", "The ground state's moments on uranium are the spins alone, without the orbital moments that spin–orbit coupling brings. The real moments on uranium, and their order, may be quite different, and in many such metals they vanish.", "In its magnetic order, a distortion strains the crystal by up to 0.3%, which is averaged out in the structure that is given."]}, "run_times": {"this_property": ["r²SCAN single point with electric field gradients, with its SCF unconverged, 2 runs (56 atoms, spin-polarised): 70 min (70 k-points) and 90 min (120 k-points) on 16 vCPUs.", "r²SCAN single point with electric field gradients, 2 runs (56 atoms, spin-polarised): 73 min (70 k-points) and 2.6 h (120 k-points) on 16 vCPUs (Intel Xeon).", "r²SCAN single point (56 atoms, 150 k-points, spin-polarised): 2.5 h on 16 vCPUs (Intel Xeon).", "Together these used 143 vCPU-hours."]}}